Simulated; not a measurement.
{"guest": "Ta", "face": "CoSi(100)", "about": "Ta in place of Si, from the face inwards. That bears on whether it gathers at the face of a growing film of CoSi, or is buried in it. The face was cut from the crystal with a = 4.42 Å, with Co and Si outermost. In r²SCAN+rVV10 a thinner clean slab has a lower magnetic state, which isn't used.", "method": "Plane-wave PAW DFT in VASP 6.6.1, with its usual datasets at 450 eV. rev-vdW-DF2 made the structures, from the proposals of the learned potential PET-MAD. RPBE, BEEF-vdW and r²SCAN+rVV10 are single points on those, with all lengths scaled to each one's own lattice. The face is an ideal one, in a small cell with no other defect, and energies are electronic unless they say otherwise. The slab is Co40Si40, 9.7 Å thick with its lowest 24 atoms held, in a cell of 0.78 nm² by 23.3 Å. Its k-mesh is 3×3 for structures and 4×4 shifted for energies, which are extrapolated from a Gaussian smearing of 0.2 eV, and have a dipole correction. The slab's runs have no spin, and each state was tested for a magnet from one start in rev-vdW-DF2. Against rev-vdW-DF2's, lengths are +0.9% in RPBE, +0.3% in BEEF-vdW, -0.9% in r²SCAN+rVV10. The guest is counted from solid Ta, and the atom that it replaces from solid Si, which needn't be in equilibrium with this compound.", "search": "One Si atom was replaced in each of 4 of its planes. At each site, PET-MAD relaxed 32 starts up to 1.5 Å off the site, and DFT the lowest one or two that stayed within 2.4 Å of it and left the other atoms on theirs. Any structure in which whole planes of the film had slid was set aside, even if lower, since these values are for the unfaulted film. The guest may be lower between the atoms, on top of the face, or where a neighbour has filled the site, none of which is sought here, and nor is any barrier.", "known_errors": ["Our check against measurements, mostly quoted ones, had only lone atoms in pure metals, with no halogen and only two on a lattice site. It added the interstitials' zero-point energies. For the deepest H's energy against the enthalpy of solution in the bulk, in 14 cases (H), rev-vdW-DF2 was off by a mean 0.11 eV (24% of their mean size), and by 21% in the changes between them, which met our mark. The first figure is 42% in RPBE, 52% in BEEF-vdW and 23% in r²SCAN+rVV10. For the face's state against the deepest, beside the enthalpy of segregation, in 15 cases (C, S, Si and H), rev-vdW-DF2 was off by a mean 0.29 eV (23% of their mean size), and by 56% in the changes between them, which missed our mark. The first figure is 25% in RPBE, 25% in BEEF-vdW and 30% in r²SCAN+rVV10. Those on a lattice site were off by 0.70 eV (50%) and 0.75 eV (79%), against measurements that we had marked beforehand as weak.", "In random samples, the differences between a case's states and tops moved by a mean 0.01 eV (1% of their mean size) and at most 0.10 eV, in 174 cases, with two more k-points each way in rev-vdW-DF2. Lone atoms' formation energies then moved by a mean 0.01 eV (1% of their mean size) and at most 0.14 eV, in 171 cases. The Bader charges' grid wasn't tested.", "Our DFT code, a second code with its own datasets, differed on the energies between states and tops by a mean 0.02 eV (1% of their mean size) and at most 0.14 eV, in 122 cases, and in r²SCAN+rVV10 by a mean 0.02 eV (1% of their mean size) and at most 0.15 eV, in 122 cases. It didn't repeat the formation energies.", "On lattice sites, a larger slab moved those differences in rev-vdW-DF2 by a mean 0.11 eV (13% of their mean size) and at most 0.53 eV, in 18 cases, and the formation energies by a mean 0.09 eV (5% of their mean size) and at most 0.59 eV, in 20 cases.", "Between the atoms, a larger slab moved those differences in rev-vdW-DF2 by a mean 0.08 eV (4% of their mean size) and at most 0.37 eV, in 9 cases, and the formation energies by a mean 0.05 eV (4% of their mean size) and at most 0.20 eV, in 9 cases.", "With three times the starts, on the same potential, 1 of 119 states and 1 of 15 tops were new or over 0.05 eV lower."], "sites": [{"site_under_the_outermost_atoms_Å": 0.0, "the_guest_lies": "in the site", "formation_energy_eV": {"rev-vdW-DF2": 1.13, "RPBE": 1.13, "BEEF-vdW": 1.19, "r²SCAN+rVV10": 1.2, "range": "0.07 eV, 6% of their mean size", "signs": "agree"}, "energy_over_that_at_4.4_Å_eV": {"rev-vdW-DF2": -0.12, "RPBE": -0.13, "BEEF-vdW": -0.12, "r²SCAN+rVV10": -0.28, "range": "0.16 eV, 98% of their mean size", "signs": "agree"}, "in_rev-vdW-DF2": {"move_off_the_site_Å": 0.25, "height_over_the_clean_face's_outermost_atoms_Å": 0.23, "nearest_neighbours_Å": {"Co": [2.43, 2.45, 2.45, 2.48, 2.5], "Si": [2.71, 2.76, 2.85]}, "bader_charge_e": 0.96, "largest_move_of_a_film_atom_Å": 0.07, "it_and_its_neighbours_Å": "Ta 0.00 0.00 0.23; Co 2.18 0.00 -0.86; Co -0.94 -2.24 -0.07; Co -0.93 2.24 -0.08; Co -2.24 -0.02 -0.84; Co 0.00 -0.92 -2.10; Si 1.32 2.22 -0.61; Si 1.29 -2.29 -0.60; Si -0.87 1.32 -2.15"}}, {"site_under_the_outermost_atoms_Å": 0.6, "the_guest_lies": "in the site", "formation_energy_eV": {"rev-vdW-DF2": 0.84, "RPBE": 0.85, "BEEF-vdW": 0.88, "r²SCAN+rVV10": 0.93, "range": "0.09 eV, 10% of their mean size", "signs": "agree"}, "energy_over_that_at_4.4_Å_eV": {"rev-vdW-DF2": -0.41, "RPBE": -0.4, "BEEF-vdW": -0.43, "r²SCAN+rVV10": -0.55, "range": "0.15 eV, 34% of their mean size", "signs": "agree"}, "in_rev-vdW-DF2": {"move_off_the_site_Å": 0.07, "height_over_the_clean_face's_outermost_atoms_Å": -0.57, "nearest_neighbours_Å": {"Co": [2.36, 2.4, 2.45, 2.47, 2.51, 2.59], "Si": [2.73, 2.74, 2.82, 2.86, 2.86]}, "bader_charge_e": 1.1, "largest_move_of_a_film_atom_Å": 0.14, "it_and_its_neighbours_Å": "Ta 0.00 0.00 -0.57; Co -2.27 0.01 0.04; Co 2.33 0.07 0.00; Co 0.90 -2.26 -0.86; Co 0.87 2.29 -0.85; Co -1.36 1.37 -2.18; Co -0.02 -0.89 -3.01; Si -1.42 -2.23 0.10; Si -1.43 2.25 0.09; Si -2.18 -0.85 -2.15; Si 2.23 -0.84 -2.15; Si 0.84 1.36 -2.95"}}, {"site_under_the_outermost_atoms_Å": 3.0, "the_guest_lies": "in the site", "formation_energy_eV": {"rev-vdW-DF2": 1.17, "RPBE": 1.18, "BEEF-vdW": 1.23, "r²SCAN+rVV10": 1.38, "range": "0.21 eV, 17% of their mean size", "signs": "agree"}, "energy_over_that_at_4.4_Å_eV": {"rev-vdW-DF2": -0.08, "RPBE": -0.08, "BEEF-vdW": -0.07, "r²SCAN+rVV10": -0.1, "range": "0.03 eV, of values near zero", "signs": "agree"}, "in_rev-vdW-DF2": {"move_off_the_site_Å": 0.08, "height_over_the_clean_face's_outermost_atoms_Å": -2.91, "nearest_neighbours_Å": {"Co": [2.44, 2.44, 2.45, 2.45, 2.46, 2.49, 2.52], "Si": [2.7, 2.75, 2.78, 2.79, 2.79, 2.84]}, "bader_charge_e": 1.16, "largest_move_of_a_film_atom_Å": 0.24, "it_and_its_neighbours_Å": "Ta 0.00 0.00 -2.91; Co -2.28 0.05 -2.05; Co 2.32 0.03 -2.14; Co -0.93 -2.26 -3.01; Co -0.11 1.01 -0.68; Co -0.95 2.27 -2.97; Co 1.41 -1.39 -4.43; Co 0.02 0.90 -5.26; Si 1.41 -2.19 -2.19; Si 1.34 2.27 -2.11; Si 2.20 0.84 -4.39; Si -0.83 -1.37 -5.19; Si -2.23 0.87 -4.35; Si -0.92 -1.28 -0.55"}}, {"site_under_the_outermost_atoms_Å": 4.4, "the_guest_lies": "in the site", "formation_energy_eV": {"rev-vdW-DF2": 1.25, "RPBE": 1.26, "BEEF-vdW": 1.31, "r²SCAN+rVV10": 1.48, "range": "0.23 eV, 17% of their mean size", "signs": "agree"}, "in_rev-vdW-DF2": {"move_off_the_site_Å": 0.12, "height_over_the_clean_face's_outermost_atoms_Å": -4.31, "nearest_neighbours_Å": {"Co": [2.43, 2.44, 2.45, 2.45, 2.47, 2.47, 2.48], "Si": [2.72, 2.74, 2.74, 2.77, 2.77, 2.8]}, "bader_charge_e": 1.15, "largest_move_of_a_film_atom_Å": 0.26, "it_and_its_neighbours_Å": "Ta 0.00 0.00 -4.31; Co 0.02 -0.89 -2.05; Co -0.93 2.26 -4.33; Co 2.26 -0.01 -5.24; Co 1.39 1.41 -2.87; Co -0.97 -2.28 -4.36; Co -2.28 -0.02 -5.27; Co -0.02 -0.97 -6.59; Si 1.37 2.18 -5.16; Si -0.85 1.39 -2.10; Si 2.19 -0.86 -2.90; Si -2.24 -0.88 -2.95; Si 1.33 -2.27 -5.20; Si -0.90 1.32 -6.60"}}], "doubts": ["Some of these results are doubtful; see the notes after them."], "notes_on_the_results": {"doubts": ["The clean slab may be a magnet, as its test with spin gave no usable energy."]}, "run_times": ["rev-vdW-DF2 single points on a crystal at several volumes in VASP, 3 runs (1 to 8 atoms): 395 to 525 s each on 16 vCPUs (AMD EPYC).", "RPBE single points on a crystal at several volumes in VASP, 3 runs (1 to 8 atoms): 23 to 93 s each on 16 vCPUs (AMD EPYC).", "BEEF-vdW single points on a crystal at several volumes in VASP, 3 runs (1 to 8 atoms): 386 to 598 s each on 16 vCPUs (AMD EPYC).", "r²SCAN+rVV10 single points on a crystal at several volumes in VASP, 3 runs (1 to 8 atoms): 97 to 367 s each on 16 vCPUs (AMD EPYC).", "a search with the learned potential PET-MAD, 5 runs (80 atoms): 60 to 114 s each on 16 vCPUs (AMD EPYC, Intel Xeon).", "rev-vdW-DF2 relaxation of a slab in VASP, with the learned potential PET-MAD choosing the steps, 6 runs (80 atoms): 620 to 1,248 s each on 16 vCPUs (AMD EPYC, Intel Xeon).", "rev-vdW-DF2 single point on a slab in VASP, with Bader's charges by critic2, 5 runs (80 atoms): 621 to 793 s each on 16 vCPUs (AMD EPYC).", "RPBE, BEEF-vdW and r²SCAN+rVV10 single points on a slab in VASP, 5 runs (80 atoms): 2,099 to 4,553 s each on 16 vCPUs (AMD EPYC, Intel Xeon).", "rev-vdW-DF2 test for spin in VASP, 5 runs (80 atoms): 2,377 to 7,568 s each on 16 vCPUs (AMD EPYC, Intel Xeon)."]}